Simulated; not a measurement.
{"material": "amorphous Si₈₉Ca₁₁ oxynitride with 52% N", "nominal_atomic_percent": {"Ca": 4.4, "N": 31.2, "O": 28.8, "Si": 35.6}, "how_its_cells_were_made": "The learned potential PET-MAD-S 1.6 cooled 6 melts of about 102 atoms (starting temperature 3800 to 4300 K) at 85 to 94 K/ps, with its pressure corrected to DFT's, to 45% of their starting temperature, and then to 300 K in a few ps. VASP, in r²SCAN+rVV10 without spin, then relaxed each glass's atoms and volume at 0 K. Springs kept the hot anions from pairing. So fast a quench leaves more disorder than a real glass has, and the composition may really crystallise or unmix.", "cell": "Number 5 of 6. One cell's values scatter about the glass's.", "atoms_in_the_cell": {"Ca": 5, "N": 32, "O": 29, "Si": 36}, "structure": {"method": "A learned potential's quench, last relaxed in r²SCAN+rVV10 by our DFT code.", "cubic_cell_side_angstrom": 10.854, "positions_angstrom": {"Ca": [[2.95, 1.09, 7.5], [6.5, 9.13, 1.1], [5.3, 7.46, 8.5], [10.29, 3.34, 6.27], [2.75, 4.69, 7.27]], "N": [[9.67, 5.67, 6.55], [6.59, 1.9, 6.65], [7.98, 4.73, 0.87], [1.19, 6.63, 3.6], [4.49, 1.39, 5.48], [8.82, 9.47, 1.66], [6.86, 5.36, 7.4], [6.42, 2.37, 0.91], [7.07, 6.52, 5.18], [5.33, 4.17, 5.22], [3.8, 5.6, 3.39], [4.35, 6.51, 6.42], [6.2, 4.66, 2.5], [5.12, 10.36, 10.51], [2.53, 0.08, 9.41], [0.11, 7.68, 1.34], [4.19, 10.56, 3.24], [1.89, 8.26, 10.3], [3.01, 8.09, 2.07], [2.46, 10.47, 1.03], [5.37, 8.06, 3.49], [6.84, 6.34, 10.03], [10.77, 10.21, 10.72], [8.79, 3.06, 2.61], [4.49, 2.7, 2.89], [2.27, 5.86, 0.78], [7.16, 0.89, 9.15], [1.67, 3.93, 2.44], [1.07, 6.27, 8.32], [10.3, 8.4, 3.93], [7.55, 3.32, 9.19], [5.03, 6.63, 1.05]], "O": [[10.79, 2.41, 4.14], [10.77, 1.38, 1.75], [6.91, 8.92, 9.45], [6.19, 10.25, 5.1], [9.23, 0.32, 3.7], [9.16, 1.89, 7.31], [2.32, 1.55, 3.93], [7.99, 7.69, 7.62], [7.35, 7.06, 2.19], [4.39, 4.18, 0.34], [1.88, 4.12, 4.84], [8.74, 1.43, 0.29], [0.06, 1.81, 9.89], [3.97, 9.14, 5.62], [1.48, 2.72, 7.71], [1.76, 3.66, 10.25], [1.79, 7.87, 5.79], [4.26, 3.12, 7.52], [9.63, 5.71, 2.89], [7.83, 8.85, 4.01], [3.6, 6.21, 9.45], [8.99, 5.91, 9.07], [3.09, 8.2, 7.95], [10.48, 4.07, 8.57], [10.62, 4.49, 0.75], [5.46, 10.43, 7.63], [3.8, 1.78, 0.36], [9.22, 8.14, 10.16], [1.76, 9.58, 3.75]], "Si": [[5.77, 5.66, 6.04], [3.88, 5.7, 0.15], [10.54, 7.03, 2.87], [7.42, 2.03, 10.39], [8.01, 7.56, 9.29], [9.39, 4.55, 1.77], [8.14, 6.35, 6.59], [1.45, 2.88, 3.75], [1.59, 9.98, 10.43], [6.69, 5.91, 1.14], [7.01, 7.5, 3.77], [1.38, 4.4, 0.8], [7.28, 3.5, 1.88], [10.38, 5.66, 8.1], [10.28, 0.95, 0.23], [6.15, 10.41, 9.2], [3.63, 0.25, 10.71], [9.12, 9.55, 3.3], [2.21, 7.25, 9.0], [9.92, 8.88, 0.56], [5.8, 0.45, 6.25], [4.95, 4.27, 3.55], [7.49, 5.01, 9.03], [4.95, 9.48, 4.36], [1.77, 7.49, 0.96], [2.14, 5.24, 3.54], [3.95, 1.33, 3.83], [9.77, 1.7, 3.01], [5.19, 2.82, 6.26], [1.11, 8.22, 4.37], [0.74, 3.02, 9.12], [7.72, 2.03, 7.94], [4.76, 2.77, 1.13], [3.32, 7.84, 6.35], [2.81, 9.76, 2.49], [4.27, 7.07, 2.55]]}}, "density": {"method": "The volume that VASP's r²SCAN+rVV10 gave after the learned potential's quench.", "known_error": "It was 4% from the measured density (root mean square) in 45 oxide glasses and dense films.", "g_per_cm3": 2.76}, "thermal_conductivity": {"method": "Calculated by the harmonic theory of Allen and Feldman, in r²SCAN+rVV10 without spin, by our plane-wave PAW DFT code. That relaxed the cell's atoms again at its volume, to 0.003 eV/Å, and found its force constants by perturbation theory, at 500 eV and Γ. They were interpolated to 4×4×4 wavevectors, with the long-ranged forces of the Born charges. A mode's diffusivity sums its couplings to the others by the heat flux, and we gave that sum's delta function a Gaussian's standard deviation of 1.6 meV, which is four spacings of the lower half of the modes. The modes have Bose–Einstein statistics, and the structure is frozen at every temperature. Anharmonicity, the long free paths of sound waves, any electrons' heat and a film's interfaces are left out.", "known_error": "It usually reads low, and it failed its check on films. For about 55 bulk oxide glasses at room temperature, it gave a median 0.8 of the measured value, and 0.65 to 1.1 for eight in ten. About a quarter of those were measured as diffusivities, which we multiplied by our own heat capacities. For 19 oxide and nitride films the median was 0.8 too, but that range was 0.5 to 1.6, and it predicted the changes between one laboratory's films no better than assuming none. In–Zn and In–Ga–Zn oxides read 0.45 to 0.75, and no oxide of Hf or Zr could be checked. Other temperatures are nearly unchecked, and the cold values can be much lower still, as Si₃N₄'s was at 100 K.", "at_300_k_w_per_m_k": 1.03, "along_x_y_and_z_at_300_k_w_per_m_k": [1.07, 1.15, 0.882], "by_temperature_w_per_m_k": {"100 K": 0.416, "150 K": 0.641, "200 K": 0.81, "250 K": 0.937, "300 K": 1.03, "400 K": 1.17, "500 K": 1.25, "600 K": 1.3}}, "dielectric_response": {"method": "Perturbation theory in r²SCAN+rVV10 by our DFT code, on a shifted 2×2×2 mesh, with the ions' part from the harmonic modes at Γ. One soft mode can dominate that part in a cell.", "known_error": "These weren't themselves checked against measurements. In 356 oxide cells both constants were a median 2% above those of a method in VASP, whose static constant erred by about 25% against measured oxides. That one was 1.6 to 1.8 times too high for five of nine films with much La or Zr, and only 0.4 to 0.6 of the four highest measured constants, those of Nb₂O₅, SrTa₂O₆, LaLuO₃ and a bismuth borate.", "electronic_dielectric_constant": 3.15, "static_dielectric_constant": 7.2, "mean_born_charges_e": {"Ca": 2.39, "N": -2.24, "O": -1.9, "Si": 3.18}}, "run_times": ["r²SCAN+rVV10 relaxation, perturbation theory with a field and Allen–Feldman sums in our DFT code (102 atoms): 369 s on 16 vCPUs (AMD EPYC)."]}